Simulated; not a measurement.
{"formula": "Sr2BiIrO6", "space_group": "P2_1/c", "property": "surface energy and work function", "of": {"face": "(1 1 1)", "termination": "O, with O at 0.27 Å beneath it as cut"}, "method": {"name": "r²SCAN on a slab", "program": "dft", "known_error": "In our r²SCAN tests on four faces of Fe and Ni, work functions were 0.25 to 1.0 eV too low, and Fe's mean surface energy matched measurement; other magnets' are untested."}, "notes": ["The slab was started in the crystal's magnetic order, and no other was tried at the face.", "The surface stress is rough: in our test on one face of a metal, it went from 0.8 to 1.9 N/m with the mesh and the thickness.", "The moments are sizes, for each element's outermost atoms, however deep those lie. Each is within a sphere whose radius is about 0.4 of its atom's shortest bond, so a change in that bond at the face changes the value by that alone.", "The cut isn't flat, but goes round some atoms.", "The cut breaks 12.3 Sr–O (2.51 to 2.95 Å), 6.2 Bi–O (2.30 to 2.32 Å) and 2.1 Ir–O (1.95 Å) bonds per nm², for the two new faces together.", "The slab is bare and stoichiometric. A learned potential (PET-OMat) chose its cut and starting positions, from which r²SCAN relaxed it, with its middle held. A reconstruction may have been missed, and no other thickness was tried.", "The values leave out spin–orbit coupling.", "The remaining notes are on the crystal's structure and ground state.", "Without a U, r²SCAN can turn an insulating oxide or halide with moments into a metal.", "The magnetic orders were compared without spin–orbit coupling, which is strong on Ir, and can change which is lowest.", "r²SCAN can give a metal moments that are too large, or that the real one lacks, and can choose the wrong order."], "values": {"surface_energy_J_per_m2": 0.78, "work_function_eV": 4.21, "tensile_surface_stress_averaged_over_directions_N_per_m": 0.6, "outer_atoms_move_out_from_slab_middle_A": {"O": -0.22}, "moment_within_spheres_of_topmost_atoms_μB": {"Ir": 0.82}, "their_moment_within_spheres_in_the_crystal_μB": {"Ir": 0.79}}, "structure": {"cell": {"a": 5.813, "b": 5.984, "c": 10.007, "beta": 124.82}, "sites": [["Sr", "4e", 0.2664, 0.049, 0.7507], ["Bi", "2a", 0, 0, 0], ["Ir", "2d", 0.5, 0, 0.5], ["O", "4e", 0.1802, 0.0317, 0.2744], ["O", "4e", 0.2718, 0.6913, 0.0459], ["O", "4e", 0.3683, 0.2262, 0.0547]], "relaxed_in": "r²SCAN", "starting_structure": "a calculated one from the Alexandria database", "slab": {"atoms": 80, "thickness_A": 11.8, "surface_cell": {"a": 8.34, "b": 11.66, "gamma": 91.5}}}, "ground_state": {"method": "r²SCAN", "program": "dft", "energy_above_hull_meV_per_atom": 42, "magnetic_order": "antiferromagnetic"}, "notes_on_the_results": {"notes": ["Another cut of this face gives 0.71 J/m²."]}, "run_times": {"this_property": ["The learned potential PET-OMat, first guess at the structure, which DFT may not use (20 atoms): 8 s on 4 vCPUs (Intel Xeon).", "The learned potential PET-OMat, screening and relaxations of candidate slabs, 4 runs (at most 96 atoms): from 93 s (1 face) to 5.5 min (14 faces) on 16 vCPUs, summing to 10 min.", "r²SCAN relaxation in a fixed cell, 4 runs (spin-polarised, cell with vacuum): from 8.1 min (80 atoms, 20 k-points, 8 steps) to 13 min (80 atoms, 20 k-points, 6 steps) on 16 vCPUs (Intel Xeon), summing to 39 min.", "r²SCAN single point, 7 runs (spin-polarised): from 3.5 min (20 atoms, 805 k-points) to 12 min (40 atoms, 100 k-points, cell with vacuum) on 16 vCPUs (Intel Xeon), summing to 50 min.", "r²SCAN single point with band energies, 2 runs (spin-polarised, cell with vacuum): 7.3 min (80 atoms, 35 k-points, bands at 17 k-points) and 7.7 min (40 atoms, 70 k-points, bands at 29 k-points) on 16 vCPUs (Intel Xeon).", "Together these used 31 vCPU-hours.", "These runs were for 4 cuts of its faces together."]}}